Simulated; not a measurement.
{"formula": "K3Sc3ZrSe8", "space_group": "R-3m", "property": "spin–orbit splittings at the band edges", "method": {"name": "r²SCAN with spin–orbit coupling", "program": "dft", "known_error": "In our tests on 11 semiconductors with no atom heavier than tellurium, r²SCAN's split-off energies were typically 5% under the measured ones (in Carrier and Wei, arXiv:cond-mat/0403409), while its gaps are usually too narrow, and its spin splittings have had only one test against measurement (Sakano et al., arXiv:1205.3005)."}, "notes": ["The bands, and so the gap, were made self-consistent with spin–orbit coupling, with no atom moved.", "The crystal has an inversion, which with time reversal keeps every level twofold, so no band's spins are split.", "The remaining notes are on the crystal's structure and ground state.", "The gap in r²SCAN+rVV10 is typically 20 to 30% too narrow, by our tests."], "caution": "Some of these results are doubtful; see the notes after them.", "structure": {"cell": {"a": 7.825, "c": 22.935}, "sites": [["K", "9d", 0.5, 0, 0.5], ["Sc", "9e", 0.5, 0, 0], ["Zr", "3a", 0, 0, 0], ["Se", "6c", 0, 0, 0.2679], ["Se", "18h", 0.1666, 0.8334, 0.0657]], "relaxed_in": "r²SCAN+rVV10", "starting_structure": "a calculated one from the Alexandria database"}, "values": {"r²SCAN_gap_without_the_coupling_eV": 1.37, "r²SCAN_gap_with_the_coupling_eV": 1.22, "valence_top_at": "Γ", "conduction_bottom_at": "Γ", "valence_spin_splitting_meV": 0, "valence_spin_splitting_coefficient_α_eV_Å": 0, "conduction_spin_splitting_meV": 0, "conduction_spin_splitting_coefficient_α_eV_Å": 0}, "ground_state": {"method": "r²SCAN+rVV10", "program": "dft", "energy_above_hull_meV_per_atom": 1, "magnetic_order": "none"}, "notes_on_the_results": {"notes": ["Without the coupling, the valence edge at Γ has three levels within 663 meV. With it, the second pair of levels there lies 230 meV lower than the first, and the third 873 meV lower. The closest fit to one threefold level has a split-off energy of 426 meV. That doesn't count as a value, since levels so far apart may be unrelated, and fit by chance.", "Without the coupling, the conduction edge at Γ has three levels within 106 meV. With it, the second pair of levels there lies 103 meV higher than the first, and the third 116 meV higher. The closest fit to one threefold level has a split-off energy of 22 meV. That doesn't count as a value, since unrelated levels can fit so small an energy by chance."]}, "run_times": {"this_property": ["r²SCAN single point, 2 runs (15 atoms): 5 s (25 k-points) and 10 s (100 k-points) on 4 vCPUs (AMD EPYC).", "r²SCAN single point with band energies (15 atoms, 25 k-points, bands at 38 k-points): 6 s on 16 vCPUs (Intel Xeon).", "r²SCAN single point with band energies (15 atoms, 25 k-points, bands at 10 k-points): 12 s on 4 vCPUs (Intel Xeon).", "r²SCAN+SOC single point with band energies (15 atoms, 25 k-points, with a search for the band edges over many further k-points): 17 s on 16 vCPUs (Intel Xeon).", "Together these used 7.9 vCPU-minutes."]}}